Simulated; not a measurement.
{"formula": "GeTa(PO4)3", "space_group": "R3c", "property": "band gap", "method": {"name": "HSE06, without phonons or spin–orbit coupling, but for the values that name the coupling", "program": "dft"}, "notes": ["The change that spin–orbit coupling makes to the gap is from HSE06 made self-consistent with it.", "Coordinates of k are in the reciprocal axes of the conventional cell."], "structure": {"cell": {"a": 8.468, "c": 21.716}, "sites": [["Ge", "6a", 0, 0, -0.0006], ["Ta", "6a", 0, 0, 0.2163], ["P", "18b", 0.0222, 0.2925, 0.104], ["O", "18b", 0.0166, 0.2038, 0.7625], ["O", "18b", 0.0516, 0.2049, 0.0472], ["O", "18b", 0.1608, 0.4727, 0.8279], ["O", "18b", 0.1923, 0.4747, 0.1133]], "relaxed_in": "r²SCAN", "starting_structure": "a calculated one from the Materials Project"}, "values": {"band_gap_eV": 5.61, "gap_type": "direct", "valence_top_at": "Γ", "conduction_bottom_at": "Γ", "least_direct_gap_eV": 5.61, "band_gap_with_spin_orbit_eV": 5.51, "least_direct_gap_with_spin_orbit_eV": 5.51}, "ground_state": {"method": "r²SCAN", "program": "dft", "energy_above_hull_meV_per_atom": 0, "band_gap_eV": 4.43, "band_gap_with_spin_orbit_eV": 4.32, "magnetic_order": "none"}, "notes_on_the_results": {"notes": ["The conduction bands are as low at the zone-boundary point k = (0, 0.5, 1), to within 0.01 eV."], "on_the_method": {"known_error": "In our tests on 35 oxides of early transition metals to which it gave over 4 eV, HSE06's gap was always wider than the measured one, mostly an edge of absorption, by 1.0 eV on average."}}, "run_times": {"this_property": ["HSE06 single point with band energies (34 atoms, 16 k-points, bands at 2 k-points): 48 s on 16 vCPUs (AMD EPYC).", "HSE06 single point (34 atoms, 2×2×2 k-mesh): 13 s on 16 vCPUs (AMD EPYC).", "HSE06+SOC single point (34 atoms, 2×2×2 k-mesh): 85 s on 16 vCPUs (AMD EPYC).", "Together these used 39 vCPU-minutes."]}}